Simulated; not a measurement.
{"film": "Cu", "face": "Cu(111)", "precursor": "Cu(dmap)2", "co_reactants": ["O2", "NH3"], "abbreviations": {"Hdmap": "1-dimethylamino-2-propanol, C5H13NO", "dmap": "1-dimethylamino-2-propoxide, C5H12NO"}, "about": "A calculated cycle of thermal atomic layer deposition (ALD), in growth on one face of the film itself, so it says nothing of nucleation on another material. Its values are calculated, and use a measurement only where they say so. The precursor and the process may never have been tried, and volatility wasn't calculated. * marks an adsorbed species, (g) a gas and (s) a solid. Formulas show which atoms are joined, and no multiple bonds.", "caveat": "In rev-vdW-DF2's tests of this slab with Cl, CO and an adatom, a finer k-mesh than the energies' moved an energy of adsorption by up to 0.02 eV (1.4%), a wider cell (where the site was the same) by 0.03 eV (2.2%), and more held layers by 0.04 eV (3.0%), where the percentages are of those energies' mean size.", "series": ["Thermal ALD on Cu(111) with O2 and then NH3, in which the metal's precursor changes", "Thermal ALD on Cu(111) from Cu(dmap)2, in which the co-reactant changes", "Thermal ALD from Cu(dmap)2 and O2 and then NH3, in which the film or its face changes"], "conditions": "Cu(dmap)2 at 10 Pa for 2 s, then O2 at 100 Pa for 10 s, then NH3 at 100 Pa for 10 s, each followed by 5 s in vacuum.", "method": {"slab": "The slab was cut from the crystal at rev-vdW-DF2's lattice (a = 3.608 Å), and is 6.2 Å thick, with its lowest 50% of atoms held.", "dft": "Plane-wave PAW DFT in our DFT code. Each adsorbed fragment and each step was calculated alone on a slab about 11 to 14 Å wide. Learned potentials proposed poses and paths, and rev-vdW-DF2 gave the structures and the adsorbates' harmonic vibrations. r²SCAN+rVV10, optB88-vdW and RPBE are single points on those. optB88-vdW is close kin to rev-vdW-DF2, so their agreement shows little. RPBE has no dispersion, and can leave a molecule unbound on those structures, which acts as a false barrier to its landing, so its kinetics means little for bulky precursors.", "network": "The steps were listed by rule: the loss of each ligand, the scissions of small fragments, chosen transfers of H and of ligands, and the ways to volatile products. A step outside that list may be faster. A metal complex or silane that any of our cycles doses is taken only in the pose in which it lands, even where a step makes it on the face. Some have a form that is lower by 0.2 to about 2 eV, so such a step can be far too slow. A larger ligand breaks down only by the one or two routes that a rough search with the learned potential PET-MAD found easiest, and takes H in one order. That choice matters: for one Ru precursor, adding other cycles' carbon fragments cut the growth 7 to 600 times, and the precursor's own deposition thousands of times.", "rates": "Harmonic transition-state theory, on the adsorbates' own modes less a saddle's lowest, with those under 50 cm⁻¹ raised to that, and ideal gases with their full entropy. There's no tunnelling, and equivalent paths count once. Diffusion and a molecule's landing in its adsorbed state are assumed to have no barrier. An atom joins or leaves a solid, with no barrier, as a bare adatom. On a flat face a lone one usually lies well above the solid, so the last ligand may leave more easily at a real step or island. A metal atom can also do so with one of the face's O, as at a kink, and in a further run with one halogen. Either can give etching, which may or may not be real. Where DFT's layers of a compound film's own elements, or of Al or Zn, gather into islands, atoms also pass straight between those and the solids, which can speed etching as well as growth, though a step's values are a lone adatom's. Other atoms first have to leave theirs.", "simulation": "Our own mean-field rate equations, with 15 sites a nm² and nothing fitted to measurements, ran from the clean face for up to 100 cycles. Residues can go on building up for thousands, so even a growth that isn't marked as still changing may later fall, or stop. By-products never return, one with a metal, Si or B but no C or H leaves no faster than its vapour pressure in that functional allows (where it isn't also a reactant, and the calculated solids and 100 Pa of O2 can make it up; RPBE's is often many powers of ten above the others', and can give false etching), and the face keeps its structure. In a cycle, residues stay on top and block the face, and a solid that their chemical potentials favour is only noted. The precursor was also run by itself, on the steps that all its cycles on this face share, and once more with its metal's carbides, nitrides, oxides and phosphides free to grow and one atomic layer of the film within reach. Any carbon of its own can also become graphite, with no barrier, in a third such run, and in no other. In those three its own O, and its N except on a nitride, are crowded as its other fragments are. No other solid has a surface of its own, so the model can miss the growth of an oxide that ends a real window. The cycles ended sooner only where they repeated exactly, or were very slow to integrate. Any others are marked as still changing if their deposit varied by over 5% plus 0.005 atoms a nm² in the last 30, unless they swing. A swing's mean can depend on the time steps. Bare foreign adatoms that are under 1e-20 a site name no solid, unless the face also holds islands of them, or bare carbon chains.", "crowding": "A fragment's binding weakens as in DFT's layers of it, or of one with the same two or more atoms other than H, and steeply beyond the densest, which a small cell can make too sharp for a large ligand. Any other, and NH3, is raised by the layer's spreading pressure times its van der Waals footprint, and if it's volatile by at most its binding. Any attraction in DFT's layers is left out, unless single atoms gather into islands. A gas with a calculated vapour pressure counts as volatile above 1e-4 Pa, a sharp switch that can itself start or stop the growth. Only this cycle's own layers lend their curves, so another cycle on this face may crowd the same fragment differently. A molecule that may lie on top of the layer takes almost no room, so one that evaporates slowly can pile up past a layer. A metal complex's saddle is raised as its reactants are, and any other by the mean of its two sides. There are no hydrogen bonds between unlike species, so NH3 and H2O are hindered too much. In 5678 of our rev-vdW-DF2 calculations of a fragment or a saddle in a layer of another, made after this rule was chosen, the mean rise was 0.52 eV, and 0.80 eV by this rule, whose mean error was 0.50 eV (77% of the rises' mean size). 40% of those layers were of O, CO, Cl or F, and 75% on pure metals. A full layer can jam, since a step's products need their whole size in it, which can give a false lack of growth. Growth can be very sensitive to those sizes: making one residue 7% smaller cut one cycle's a hundredfold, and giving fragments that differ only in H their own sizes, in place of one, moved some onsets by over 200 K, in several functionals alike. The model also assumes that H crowds only H, that bare metal atoms crowd only each other, that a co-reactant's own O, N, halogen, Si, B, Al or Zn species crowd only each other (but for O beside a halide or oxide precursor), and that all the rest crowd each other. In DFT's layers those groups do crowd each other. The assumption stands in for a real layer's defects and for reactions on top of it, so the groups' amounts can add up to more than a real face holds. One further run has a single group. Where a layer was calculated in two cells, and its lone fragment binds more strongly in the wider one than in the narrower, that gain is left out, as is any smaller repulsion."}, "checks_against_measurements": ["This model missed our pass mark against published processes (70% of each outcome right, and temperatures within 50 K, better than guessing their median and 75% in order). So did an earlier version, whose cases guided its changes. It ran at its own doses, on flat faces, and is fitted to no case, but wasn't built blind to any. Growth counted, self-limited or not, at any temperature that the paper tried, unless one foreign solid stayed favoured. The figures are rev-vdW-DF2's. Its new cases are too few for a pass. Of 6 processes that grew the metal, it grew it in 3, but all of those are just old cases with one more dose. In 6 that grew an oxide or a nitride, it grew no metal, but nothing else either. For 7 precursors, its temperatures of decomposition were a mean 219 K from the published ones (42% of the absolute temperature; +162 K with its sign), or 120 K (23%; +40 K) if their carbon can become graphite, against 85 K for guessing their median. Many of the published ones are only upper bounds, and one is disputed. On the old cases, which are no test of the changes, it grew the metal in 19 of the 24 that did (RPBE in 4, and rev-vdW-DF2 in 2 if every adsorbate crowds every other), and wrongly in 3 of the 11 that didn't. It was off by 78 K (16%; +58 K) in 18 lowest reported temperatures of growth, against 47 K for guessing, and by 267 K (50%; +255 K) in 8 of decomposition, or 126 K (24%; +37 K) with graphite, against 86 K. Temperatures outside 50 to 650 °C count as those ends, and without graphite 9 of the 15 precursors didn't decompose below 650 °C. Most of the processes that grew the metal burn the ligands of Ru, Rh or Ir, and none confirms the model's growth from a chloride, or of a silicide or an aluminide.", "The model also missed our pass mark on published processes for Co, Cu, Ni, Pt, W and four nitrides, with no silicide or aluminide among them. They were listed beforehand, but the model was then changed after runs on closely related cycles, and a few weren't calculated. In rev-vdW-DF2 it grew the metal in 13 of 15 that did (7 if every adsorbate crowds every other, and 4 in RPBE), though two of those were only a Cu precursor's own decomposition. The count stayed at 13 until more of nitrogen's steps were added, which made it 14, but that came after these results had been seen, so the gain is no test. It grew the metal in just 2 of 12 more that had been set aside as poorer tests. It grew a conducting nitride in 2 of 10 that did, and only from 450 °C. Of 28 that gave an oxide, another nitride or nothing, it wrongly grew the conductor in 11 (4 with that crowding), and nothing in 14. With O₂ or O₃ as the only co-reactant, all 12 processes of Co, Cu, Ni and W really gave oxides, but it gave the metal in 7. It was off by a mean 122 K (23% of the absolute temperature; +89 K with its sign) in 11 lowest reported temperatures of growth, most of all on the nitrides, against 79 K for guessing their median. In 11 temperatures of decomposition, many only bounds and none on Cu or Ni, it was off by 264 K (51%; +264 K), or 135 K (26%; +84 K) with graphite, against 66 K. Those figures count as 650 °C the 2 that didn't grow below that, and the 7 that didn't decompose (1 with graphite).", "Against the tabulated enthalpies of 26 whole reactions of 12 precursors (halides, carbonyls and RuO₄), for each molecule of precursor, the mean absolute error was 1.57 eV (47% of the mean size) in rev-vdW-DF2, 1.59 (47%) in r²SCAN+rVV10, 1.94 (57%) in optB88-vdW and 1.76 (52%) in RPBE. Every one was too far uphill in every method, so the methods' spread doesn't show this error. VASP repeated three of them in all but RPBE, and was a further 0.05 to 0.36 eV uphill (2% to 13% of the error). In rev-vdW-DF2, 93 differences between them of over 0.3 eV (5.1 on average) were 15% off, and 95% had the right sign. So rev-vdW-DF2 missed our pass mark (0.5 eV and 15%). For 3 that burn two precursors' ligands, the mean absolute error was 5.53 eV (8.9% of the mean size) in rev-vdW-DF2, 4.46 (7.1%) in r²SCAN+rVV10, 5.67 (9.1%) in optB88-vdW and 4.88 (7.8%) in RPBE. So rev-vdW-DF2 missed our pass mark (the same).", "Against 15 barriers of small molecules on Ru, Rh, Ir and NiAl, derived from measurements (three are those of functionals that match molecular beams, one of them RPBE), the mean absolute error was 0.41 eV (46% of the mean size) in rev-vdW-DF2, 0.50 (55%) in r²SCAN+rVV10, 0.35 (39%) in optB88-vdW and 0.16 (18%) in RPBE. On average rev-vdW-DF2 put the 7 from the gas 0.56 eV (77%) too low, the 5 splittings on the surface 0.29 eV (31%) too low and the 3 recombinations 0.28 eV (22%) too high. In rev-vdW-DF2, 29 differences between them of over 0.2 eV (0.87 on average) were 58% off, and 86% had the right sign. So rev-vdW-DF2 missed our pass mark (0.2 eV and 25%, with differences under 50% off and 85% right in sign). RPBE met it. Trends between faces are barely tested. No measured case had a halogen, a precursor or a large ligand, or was on Mo or a silicide.", "Against 9 binding energies of H, O and small molecules on Ru, Rh and Ir, derived from measurements, the mean absolute error was 0.33 eV (29% of the mean size) in rev-vdW-DF2, 0.49 (43%) in r²SCAN+rVV10, 0.33 (29%) in optB88-vdW and 0.29 (25%) in RPBE. In rev-vdW-DF2, all of them were too strong. RPBE's error is mostly that of NH₃ and two alkanes, which it binds too weakly or not at all. In rev-vdW-DF2, 7 differences between them of over 0.2 eV (0.61 on average) were 25% off, and 100% had the right sign. So rev-vdW-DF2 missed our pass mark (0.2 eV and 25%, with differences under 50% off and 85% right in sign). Trends between faces are barely tested. No measured case had a halogen, a precursor or a large ligand, or was on Mo or a compound."], "this_network": {"fragments": 127, "steps": {"with a saddle": 245, "with no saddle on their lowest proposed path": 3, "with an estimated top": 1}, "layers": 18}, "how_steps_are_given": "Each functional's list is the reaction energy and the barrier (electronic, in eV), and log10 of the rate constant per second at 200, 300 and 400 °C. All are for the bare face, and count from reactants that lie apart, so crowding changes them. A rate is the constant times each reactant's coverage, and a landing's is for one site at its dose's pressure. The bonds and the prefactor are rev-vdW-DF2's, and the prefactor goes with the electronic barrier at 300 °C. The lists of fastest steps rank only scissions, chosen transfers and desorption, and not additions or most other reverse steps, which may be faster.", "cycle": {"simulation": "rev-vdW-DF2's at 100 °C", "outcome": "unlimited growth", "its last cycle's balance for each Cu atom, to two figures, without traces but with side reactions, which an endless supply of gas can make huge": "Cu(dmap)2(g) → Cu(s) + 0.17 Hdmap(g) + 1.8 CH3N(CH3)CH2C(CH3)O(g) + 0.82 H2(g)", "route": "One closed route along that cycle's net flows, for one unit of Cu. Others run beside it, so its net reaction needn't be the balance. On balance this route takes up no O2 and NH3.", "net": {"reaction": "Cu(dmap)2(g) → Cu(s) + 2 CH3N(CH3)CH2C(CH3)O(g) + H2(g)", "electronic energy, and free energy at 200, 300 and 400 °C with each gas at 1 bar, in eV": {"rev-vdW-DF2": [0.31, -1.78, -2.15, -2.52], "r²SCAN+rVV10": [0.69, -1.4, -1.77, -2.14], "optB88-vdW": [0.39, -1.7, -2.07, -2.44], "RPBE": [-0.35, -2.44, -2.81, -3.18]}, "agreement": "The functionals agree on the sign at 300 °C, where they differ by up to 1.04 eV, or 47% of its mean size.", "by_other_methods": {"about": "Enthalpy at 298 K, partly from measurement. The gases and the solid's free atoms are in each method, in Gaussians, with rev-vdW-DF2's vibrations. The atoms condense by their elements' measured enthalpies of sublimation (CRC Handbook, 2000), and a compound forms from its elements in rev-vdW-DF2. It has no spin–orbit coupling, whose lowering of a heavy atom would put deposition further downhill. No rate or simulation uses it. Against the tabulated enthalpies of 12 reductions of gaseous halides and oxides by H₂, the mean absolute error was 0.46 eV (20% of the mean size) in ωB97M-V, 0.55 (23%) in ωB97M(2) and 0.35 (15%) in CCSD(T). So ωB97M-V missed our pass mark (0.5 eV and 15%). On the 26 reactions by which the slabs' methods were checked, the mean absolute error was 0.72 eV (21% of the mean size) in ωB97M-V, 0.85 (25%) in ωB97M(2) and 0.32 (9.4%) in CCSD(T). On the 3 that burn ligands, the mean absolute error was 1.68 eV (2.7% of the mean size) in ωB97M-V, 1.68 (2.7%) in ωB97M(2) and 0.32 (2.1%) in CCSD(T) (on the 1 that gave a value). No scored case had Rh or Ir.", "enthalpy_at_25_°C_eV": {"ωB97M-V": 0.3, "ωB97M(2)": 0.35}}}, "doses": [{"dose": "Cu(dmap)2", "sum": "Cu(dmap)2(g) → Cu(s) + 2 CH3N(CH3)CH2C(CH3)O(g) + H2(g)", "steps": [{"step": "Cu(dmap)2(g) → Cu(dmap)2*", "rev-vdW-DF2": [-2.25, 0.0, 3.7, 3.7, 3.6], "r²SCAN+rVV10": [-2.65, 0.0, 3.7, 3.7, 3.6], "optB88-vdW": [-2.51, 0.0, 3.7, 3.7, 3.6], "RPBE": [0.02, 0.02, -2.1, -1.9, -1.8]}, {"step": "Cu(dmap)2* → Cu(CH3N(CH3)CH2C(CH3)O)(dmap)* + H*", "times": "2", "rev-vdW-DF2": [0.14, 0.81, 6.4, 7.6, 8.5], "r²SCAN+rVV10": [0.08, 0.78, 6.6, 7.8, 8.7], "optB88-vdW": [0.21, 0.86, 5.8, 7.1, 8.1], "RPBE": [-0.06, 0.95, 4.8, 6.4, 7.4], "bonds_at_the_saddle": "C–H 1.72 Å", "log10_prefactor": 14.7}, {"step": "Cu(CH3N(CH3)CH2C(CH3)O)(dmap)* → Cu(dmap)* + CH3N(CH3)CH2C(CH3)O*", "times": "2", "note": "Its lowest proposed path had no saddle. Any further barrier is the height of a pose on that path over the lowest one.", "rev-vdW-DF2": [0.1, 0.14, 11.6, 11.9, 12.1], "r²SCAN+rVV10": [0.0, 0.1, 12.1, 12.5, 12.7], "optB88-vdW": [0.13, 0.13, 11.3, 11.6, 11.9], "RPBE": [0.32, 0.37, 9.3, 10.0, 10.5], "log10_prefactor": 13.2}, {"step": "Cu(dmap)* → Cu* + dmap*", "rev-vdW-DF2": [0.28, 0.6, 7.0, 8.0, 8.8], "r²SCAN+rVV10": [0.29, 0.63, 6.6, 7.7, 8.5], "optB88-vdW": [0.26, 0.57, 7.2, 8.2, 8.9], "RPBE": [0.52, 0.63, 6.7, 7.8, 8.5], "bonds_at_the_saddle": "Cu–N 3.01 Å", "log10_prefactor": 13.3}, {"step": "Cu(dmap)* + dmap* → Cu(dmap)2*", "rev-vdW-DF2": [0.47, 0.73, 5.4, 6.7, 7.6], "r²SCAN+rVV10": [0.74, 0.88, 3.7, 5.3, 6.5], "optB88-vdW": [0.4, 0.66, 6.1, 7.3, 8.1], "RPBE": [0.17, 0.76, 5.1, 6.4, 7.4], "bonds_at_the_saddle": "Cu–O 2.57 Å", "log10_prefactor": 13.1}, {"step": "CH3N(CH3)CH2C(CH3)O* → CH3N(CH3)CH2C(CH3)O(g)", "times": "2", "rev-vdW-DF2": [0.86, 0.86, 9.5, 10.9, 11.9], "r²SCAN+rVV10": [1.2, 1.2, 5.9, 8.0, 9.4], "optB88-vdW": [1.0, 1.0, 8.0, 9.7, 10.9], "RPBE": [-0.52, 0.0, 13.0, 13.1, 13.1], "log10_prefactor": 18.5}, {"step": "2 H* → H2*", "rev-vdW-DF2": [0.37, 0.91, 4.5, 6.2, 7.4], "r²SCAN+rVV10": [0.67, 1.01, 3.6, 5.4, 6.7], "optB88-vdW": [0.27, 0.94, 4.3, 6.0, 7.2], "RPBE": [0.19, 0.94, 4.3, 6.0, 7.2], "bonds_at_the_saddle": "H–H 1.00 Å", "log10_prefactor": 14.2}, {"step": "H2* → H2(g)", "rev-vdW-DF2": [0.04, 0.04, 11.2, 11.1, 11.0], "r²SCAN+rVV10": [0.05, 0.05, 11.1, 11.1, 11.0], "optB88-vdW": [0.05, 0.05, 11.1, 11.0, 11.0], "RPBE": [-0.02, 0.0, 11.9, 11.6, 11.5], "log10_prefactor": 11.4}, {"step": "Cu* → Cu(s)", "reaction_energy_eV": {"rev-vdW-DF2": -0.81, "r²SCAN+rVV10": -0.97, "optB88-vdW": -0.76, "RPBE": -0.7}}]}]}, "competing_reactions": {"fastest_steps_of_each_reactant_and_ligand": {"Cu(dmap)2*": [{"step": "Cu(dmap)2* → Cu(dmap)* + dmap*", "rev-vdW-DF2": [-0.47, 0.26, 9.4, 9.9, 10.2], "r²SCAN+rVV10": [-0.74, 0.14, 10.6, 10.9, 11.1], "optB88-vdW": [-0.4, 0.27, 9.3, 9.8, 10.2], "RPBE": [-0.17, 0.59, 5.8, 6.9, 7.7], "bonds_at_the_saddle": "Cu–O 2.57 Å", "log10_prefactor": 12.1}, {"step": "Cu(dmap)2* → Cu(CH3N(CH3)CH2C(CH3)O)(dmap)* + H*", "values": "as above"}, {"step": "Cu(dmap)2* + O* → Cu(CH3N(CH3)CH2C(CH3)O)(dmap)* + OH*", "rev-vdW-DF2": [-0.42, 0.83, 6.2, 7.5, 8.5], "r²SCAN+rVV10": [-0.42, 0.98, 4.7, 6.2, 7.3], "optB88-vdW": [-0.37, 0.86, 5.9, 7.3, 8.2], "RPBE": [-0.64, 0.86, 6.0, 7.3, 8.2], "bonds_at_the_saddle": "C–H 1.45 Å, H–O 1.15 Å", "log10_prefactor": 14.8}, {"step": "Cu(dmap)2* → Cu(dmap)2(g)", "rev-vdW-DF2": [2.25, 2.25, -5.4, -1.3, 1.5], "r²SCAN+rVV10": [2.65, 2.65, -9.7, -4.8, -1.5], "optB88-vdW": [2.51, 2.51, -8.2, -3.6, -0.4], "RPBE": [-0.02, 0.0, 13.0, 13.1, 13.1], "log10_prefactor": 18.4}], "O2*": [{"step": "O2* → 2 O*", "rev-vdW-DF2": [-2.51, 0.09, 12.3, 12.4, 12.5], "r²SCAN+rVV10": [-2.81, 0.12, 12.0, 12.2, 12.4], "optB88-vdW": [-2.51, 0.08, 12.4, 12.6, 12.6], "RPBE": [-2.35, 0.13, 11.9, 12.1, 12.3], "bonds_at_the_saddle": "O–O 1.74 Å", "log10_prefactor": 13.3}, {"step": "O2* → O2(g)", "rev-vdW-DF2": [0.99, 0.99, 6.3, 8.0, 9.2], "r²SCAN+rVV10": [1.16, 1.16, 4.5, 6.6, 8.0], "optB88-vdW": [1.06, 1.06, 5.6, 7.4, 8.7], "RPBE": [0.18, 0.18, 13.0, 13.1, 13.1], "log10_prefactor": 16.8}], "NH3*": [{"step": "NH3* → NH3(g)", "rev-vdW-DF2": [0.68, 0.68, 8.7, 9.7, 10.4], "r²SCAN+rVV10": [0.82, 0.82, 7.1, 8.4, 9.3], "optB88-vdW": [0.68, 0.68, 8.6, 9.6, 10.3], "RPBE": [0.22, 0.22, 13.0, 13.1, 13.1], "log10_prefactor": 15.6}, {"step": "NH3* + N* → NH2* + NH*", "rev-vdW-DF2": [-0.7, 0.43, 8.9, 9.4, 9.7], "r²SCAN+rVV10": [-0.82, 0.46, 8.5, 9.1, 9.5], "optB88-vdW": [-0.7, 0.44, 8.8, 9.3, 9.7], "RPBE": [-0.56, 0.49, 8.2, 8.8, 9.3], "bonds_at_the_saddle": "N–H 1.20 Å, N–H 1.45 Å", "log10_prefactor": 13.2}, {"step": "NH3* + O* → NH2* + OH*", "rev-vdW-DF2": [-0.02, 0.52, 8.2, 9.1, 9.7], "r²SCAN+rVV10": [-0.14, 0.48, 8.6, 9.3, 9.9], "optB88-vdW": [-0.01, 0.5, 8.4, 9.2, 9.8], "RPBE": [0.13, 0.55, 7.8, 8.7, 9.4], "bonds_at_the_saddle": "N–H 2.49 Å, H–O 0.98 Å", "log10_prefactor": 13.6}, {"step": "NH3* → NH2* + H*", "rev-vdW-DF2": [0.54, 1.65, -2.7, -0.1, 1.8], "r²SCAN+rVV10": [0.36, 1.64, -2.7, 0.0, 1.9], "optB88-vdW": [0.57, 1.69, -3.2, -0.4, 1.5], "RPBE": [0.71, 1.77, -4.1, -1.2, 0.9], "bonds_at_the_saddle": "N–H 1.67 Å", "log10_prefactor": 14.4}], "dmap*": [{"step": "dmap* → CH3N(CH3)CH2C(CH3)O* + H*", "rev-vdW-DF2": [0.72, 1.18, 2.8, 4.7, 6.1], "r²SCAN+rVV10": [0.82, 1.28, 1.8, 3.8, 5.3], "optB88-vdW": [0.74, 1.22, 2.4, 4.4, 5.8], "RPBE": [0.42, 1.1, 3.7, 5.4, 6.7], "bonds_at_the_saddle": "C–H 1.68 Å", "log10_prefactor": 15.1}, {"step": "dmap* + NH3* → Hdmap* + NH2*", "rev-vdW-DF2": [0.84, 0.91, 3.1, 4.6, 5.7], "r²SCAN+rVV10": [1.0, 1.03, 1.8, 3.6, 4.8], "optB88-vdW": [0.84, 0.9, 3.2, 4.7, 5.7], "RPBE": [0.59, 0.85, 3.7, 5.1, 6.1], "bonds_at_the_saddle": "N–H 1.63 Å, O–H 1.04 Å", "log10_prefactor": 12.6}]}, "the_precursor_alone": {"about": "One dose and purge of the precursor on the clean face at 400 °C, in rev-vdW-DF2's simulation.", "gases_given_off_less_taken_up_per_nm2": {"CH3N(CH3)CH2C(CH3)O(g)": 250000, "Cu(dmap)2(g)": -120000, "H2(g)": 120000, "Hdmap(g)": 360}, "left_on_each_nm2": {}, "one_of_its_routes": "Cu(dmap)2(g) → Cu(s) + 2 CH3N(CH3)CH2C(CH3)O(g) + H2(g)", "steps": [{"step": "Cu(dmap)2(g) → Cu(dmap)2*", "values": "as above"}, {"step": "Cu(dmap)2* → Cu(dmap)* + dmap*", "values": "as above"}, {"step": "Cu(dmap)* → Cu* + dmap*", "values": "as above"}, {"step": "dmap* → CH3N(CH3)CH2C(CH3)O* + H*", "times": "2", "values": "as above"}, {"step": "CH3N(CH3)CH2C(CH3)O* → CH3N(CH3)CH2C(CH3)O(g)", "times": "2", "values": "as above"}, {"step": "2 H* → H2*", "values": "as above"}, {"step": "H2* → H2(g)", "values": "as above"}, {"step": "Cu* → Cu(s)", "values": "as above"}]}, "by_thermodynamics": {"about": "Each reactant's most favourable overall reaction by itself or with the film, whatever its rate, among the calculated solids and this network's gases, by rev-vdW-DF2's free energy at 300 °C.", "Cu(dmap)2": {"reaction": "Cu(dmap)2(g) → Cu(s) + 3 C(s) + CO2(g) + N2(g) + 6 CH4(g)", "electronic energy, and free energy at 200, 300 and 400 °C with each gas at 1 bar, in eV": {"rev-vdW-DF2": [-3.91, -9.41, -10.43, -11.43], "r²SCAN+rVV10": [-3.74, -9.24, -10.25, -11.26], "optB88-vdW": [-3.98, -9.49, -10.5, -11.51], "RPBE": [-5.63, -11.13, -12.14, -13.15]}, "agreement": "The functionals agree on the sign at 300 °C, where they differ by up to 1.89 eV, or 17% of its mean size."}, "O2": {"reaction": "4 Cu(s) + O2(g) → 2 Cu2O(s)", "electronic energy, and free energy at 200, 300 and 400 °C with each gas at 1 bar, in eV": {"rev-vdW-DF2": [-2.82, -2.08, -1.93, -1.79], "r²SCAN+rVV10": [-2.95, -2.21, -2.06, -1.92], "optB88-vdW": [-3.21, -2.47, -2.33, -2.18], "RPBE": [-1.99, -1.24, -1.1, -0.95]}, "agreement": "The functionals agree on the sign at 300 °C, where they differ by up to 1.23 eV, or 66% of its mean size."}, "NH3": {"reaction": "NH3(g) → 3/2 H2(g) + 1/2 N2(g)", "electronic energy, and free energy at 200, 300 and 400 °C with each gas at 1 bar, in eV": {"rev-vdW-DF2": [0.84, -0.01, -0.12, -0.24], "r²SCAN+rVV10": [0.99, 0.14, 0.03, -0.09], "optB88-vdW": [0.77, -0.08, -0.19, -0.31], "RPBE": [0.8, -0.05, -0.16, -0.28]}, "agreement": "The functionals disagree on the sign at 300 °C, where they differ by up to 0.22 eV, or 176% of its mean size."}}, "decomposition_in_the_gas": {"method": "Single points in Gaussian bases in our DFT code, on PBE0-D3(BJ) structures, for the single steps that a search with the learned potential OrbMol-v2 found likeliest. Saddles have transition-state theory's rates, and bonds that break without one a ceiling, from rejoining at every collision. The rates are for 10 Pa of the vapour in 100 Pa of N2, and are forward ones alone, so less is lost where the products rejoin. Surfaces, chains and routes of several steps aren't counted, and can be far faster. Against 5 measured rates of silanes' and aluminium alkyls' eliminations at high pressure, the rates were off by a mean factor of 18.1 in ωB97M-V, 19.8 in PBE0-D3(BJ) and 86.0 in r²SCAN-D4. As free-energy barriers, in ωB97M-V, 8 differences between them of over 0.2 eV (0.68 on average) were 29% off, and 100% had the right sign. So ωB97M-V missed our pass mark (tenfold, with differences under 50% off and 85% right in sign). No transition metal's rate was checked, nor the slowing at low pressure. These rates aren't in the simulation.", "Cu(dmap)2": {"fastest_at_400_°C": "Cu(dmap)2 → CuH(dmap) + CH3N(CH3)CH2C(CH3)O", "log10 of the calculated channels' forward rate per second at 200, 300 and 400 °C": {"ωB97M-V": [-3.4, -0.4, 1.7], "PBE0-D3(BJ)": [-2.5, 0.4, 2.4], "r²SCAN-D4": [-1.3, 1.3, 3.2], "ωB97M(2)": [-3.2, -0.2, 1.9]}}, "O2": {"fastest_at_400_°C": "O2 → 2 O", "log10 of a ceiling on the calculated channels' forward rate per second at 200, 300 and 400 °C": {"ωB97M-V": [-48.3, -38.7, -32.0], "PBE0-D3(BJ)": [-49.1, -39.4, -32.5], "r²SCAN-D4": [-51.4, -41.2, -34.1], "ωB97M(2)": [-47.9, -38.4, -31.7], "CCSD(T)": [-45.8, -36.6, -30.2]}}, "NH3": {"fastest_at_400_°C": "NH3 → NH2 + H", "log10 of a ceiling on the calculated channels' forward rate per second at 200, 300 and 400 °C": {"ωB97M-V": [-38.2, -29.6, -23.6], "PBE0-D3(BJ)": [-36.8, -28.6, -22.7], "r²SCAN-D4": [-36.3, -28.1, -22.3], "ωB97M(2)": [-38.4, -29.8, -23.8], "CCSD(T)": [-37.9, -29.4, -23.5]}}}}, "simulated_growth": {"about": "Simulated every 25 °C. Growth is the metal's atoms a nm² in the last cycle, and counts from 0.15. It's unlimited, as in chemical vapour deposition, if it's over 30 or if a dose of the precursor by itself still deposits over a quarter as much after 200 to 1,900 s of it, on the shared steps, which lack any traps or routes that this cycle's add. That deposit may then still be changing, by tenfold or more. What one reactant deposits otherwise is named at about that share, and etching is a net loss of the metal. Such rates assume an endless supply of gas. Self-limited growth needn't be saturated, since the cycle may clear the residues that stop a reactant by itself. A window is where growth is self-limited, the metal's share of the deposit is within 9 at.% of the film's, the precursor doesn't go on depositing with its residues, and no foreign solid is named. One is named only if it's favoured at the end of every dose (in unlimited growth, of the precursor's), among the elements and the incomplete set of compounds, nearly all binary, that were calculated. The face also has to hold over one atom a nm² of each of its foreign elements, even if only in whole ligands, so a solid may be favoured within a window too. Of several, the one that gains most for each of its atoms is named, though another may be more stable. All four functionals put every checked deposition from a halide, a carbonyl or RuO4 too far uphill, by about half of its enthalpy's mean size, so a lack of growth, or etching, may be false even where they agree.", "doubt": "Published ALD with this precursor runs at 80 to 175 °C, so any deposition by itself there, and the unlimited growth that follows from it, are probably false. As the precursor lands, a ligand already lets go of much of its hold on the metal, so its binding includes that, and its first barriers aren't those of the whole molecule. Whether a search finds such a form is partly chance, and can make similar precursors' binding differ by over 2 eV. The precursor's carbon has no sink in the model's main runs, so any that stays shuts the face, and limits the growth by assumption. A lack of deposition by the precursor alone, or a window's upper end, is therefore no sign that it's stable. In the other limit, if its carbon can also become graphite with no barrier, which may be too easy, the precursor alone first goes on depositing at 50 °C in rev-vdW-DF2. Only bare C atoms and chains become graphite, so any other fragments can jam the face, and delay that by over 100 K. Near or below the simulated amounts of NH* and O*, DFT's layers rebuild the face or react, so their saturation is unsure, and a real face may go on reacting.", "rev-vdW-DF2": {"outcomes": {"50 to 75 °C": "no growth of Cu, with solid CuO favoured", "100 to 650 °C": "unlimited growth"}, "°C": [100, 150, 200, 250, 300, 350, 400], "Cu in a cycle": [720, 2500, 14000, 65000, 130000, 130000, 120000], "Cu from the precursor alone, with no sink for its carbon": [1000, 2500, 14000, 65000, 130000, 130000, 120000], "Cu from the precursor alone, if its residues can form solids, and its carbon graphite, with no barrier": [1000, 2500, 14000, 65000, 130000, 130000, 120000], "still_changing_in_the_last_cycle": "100 °C", "C left in broken ligands by its first dose": [0, 0, 0, 0, 0, 0, 0], "at_75_°C_where_the_cycles_give_no_growth": {"left_on_each_nm2": {"NH*": 6.5, "CuO(dmap)*": 1.3, "CH2C(O)CHNCHO*": 0.69, "CH3N(CH2)CHO*": 0.61}, "most_limiting_step": "NH3* + O* → NH2* + OH*, in the dose and purge of NH3. Its barrier on the bare face is 0.52 eV. Made ten times faster both ways, it raises the growth a few cycles later from 8.3e-06 to 0.00063, the most of 1 tried that pile up no residue. Over the last 20 of 200 more cycles the mean growth is 0.00072 with that haste, and 1e-05 without."}}, "r²SCAN+rVV10": {"outcomes": {"50 to 75 °C": "no growth of Cu, with solid CuO favoured", "100 °C": "unlimited growth, with solid Cu3N (which is unstable to its elements at 300 °C, and so stands for an impure film) favoured", "125 to 350 °C": "unlimited growth", "375 to 625 °C": "unlimited growth, with solid C favoured", "650 °C": "unlimited growth"}, "°C": [100, 150, 200, 250, 300, 350, 400], "Cu in a cycle": [0.36, 660, 5400, 22000, 82000, 130000, 120000], "Cu from the precursor alone, with no sink for its carbon": [330, 760, 5400, 22000, 82000, 130000, 120000], "Cu from the precursor alone, if its residues can form solids, and its carbon graphite, with no barrier": [330, 760, 5400, 22000, 82000, 130000, 120000], "still_changing_in_the_last_cycle": "100 to 125 °C", "earlier_cycles_that_did_grow_where_the_last_doesn't,_if_ten_or_more": {"50 °C": 11, "75 °C": 68}, "C left in broken ligands by its first dose": [0, 0.13, 0.042, 0.024, 0.014, 0.0089, 0.43], "at_75_°C_where_the_cycles_give_no_growth": {"left_on_each_nm2": {"NH*": 7.1, "CH2C(O)CHNCHO*": 1.4, "CH3C(O)O*": 1.3, "CuO(dmap)*": 0.72}, "most_limiting_step": "The face is still slowly filling with N, of which the doses remove less than they bring."}}, "optB88-vdW": {"outcomes": {"50 to 100 °C": "no growth of Cu, with solid CuO favoured", "125 to 650 °C": "unlimited growth"}, "°C": [100, 150, 200, 250, 300, 350, 400], "Cu in a cycle": [0, 910, 8300, 38000, 120000, 130000, 120000], "Cu from the precursor alone, with no sink for its carbon": [88, 910, 8300, 38000, 120000, 130000, 120000], "Cu from the precursor alone, if its residues can form solids, and its carbon graphite, with no barrier": [88, 910, 8300, 38000, 120000, 130000, 120000], "earlier_cycles_that_did_grow_where_the_last_doesn't,_if_ten_or_more": {"100 °C": 11}, "C left in broken ligands by its first dose": [0, 0, 0, 0, 0, 0, 0], "at_100_°C_where_the_cycles_give_no_growth": {"left_on_each_nm2": {"O*": 5.5, "NH*": 2.7, "CuO(dmap)*": 1.6, "CH3N(CH2)CHO*": 0.44}, "most_limiting_step": "The face is still slowly filling with C and O, of which the doses remove less than they bring."}}, "RPBE": {"outcomes": {"50 to 175 °C": "no growth of Cu, with solid Cu2O favoured", "200 to 650 °C": "no growth of Cu"}, "°C": [100, 150, 200, 250, 300, 350, 400], "Cu in a cycle": [0, 0, 0, 0, 0, 0, 0], "Cu from the precursor alone, with no sink for its carbon": [0, 0, 0, 0, 0, 0, 0], "Cu from the precursor alone, if its residues can form solids, and its carbon graphite, with no barrier": [0, 0, 0, 0, 0, 0, 0], "C left in broken ligands by its first dose": [0, 0, 0, 0, 0, 0, 0], "at_400_°C_where_the_cycles_give_no_growth": {"left_on_each_nm2": {}, "most_limiting_step": "Cu(dmap)2* → Cu(dmap)* + dmap*, in the dose and purge of Cu(dmap)2. Its barrier on the bare face is 0.59 eV. Made ten times faster both ways, it raises the growth a few cycles later from 2.8e-06 to 2.1e-05, the most of 35 tried that pile up no residue. Over the last 20 of 200 more cycles the mean growth is 2.1e-05 with that haste, and 2.8e-06 without."}}, "rev-vdW-DF2, if every adsorbate crowds every other": {"50 °C": "no growth of Cu, with solid CuO favoured", "75 to 100 °C": "no growth of Cu, with solid Cu3N (which is unstable to its elements at 300 °C, and so stands for an impure film) favoured", "125 °C": "no growth of Cu", "150 to 200 °C": "unlimited growth, with solid Cu3N (which is unstable to its elements at 300 °C, and so stands for an impure film) favoured", "225 to 650 °C": "unlimited growth"}}, "one_simulated_cycle": {"about": "Cycle 100 of rev-vdW-DF2's simulation at 100 °C, on each nm². Only the largest amounts are given.", "doses": [{"dose": "Cu(dmap)2", "gases_given_off_less_taken_up": {"CH3N(CH3)CH2C(CH3)O(g)": 1300, "Cu(dmap)2(g)": -720, "H2(g)": 600, "Hdmap(g)": 120, "NH3(g)": 3.8, "H2O(g)": 0.034}, "left_after_its_purge": {"NH*": 2.5, "CH2C(O)CHNCHO*": 0.7, "CH3N(CH2)CHO*": 0.052}}, {"dose": "O2", "gases_given_off_less_taken_up": {"O2(g)": -4.0, "NHNH(g)": 0.88, "H2O(g)": 0.1, "CO2(g)": 0.029, "CH2NH(g)": 0.022, "N2(g)": 0.022, "HCN(g)": 0.0083}, "left_after_its_purge": {"O*": 7.8, "NH*": 0.74, "CH2C(O)CHNCHO*": 0.71, "CH3N(CH2)CHO*": 0.058}}, {"dose": "NH3", "gases_given_off_less_taken_up": {"H2O(g)": 7.7, "NH3(g)": -7.7, "NHNH(g)": 1.0, "N2(g)": 0.007, "CH2NH(g)": 0.0052}, "left_after_its_purge": {"NH*": 6.3, "CH2C(O)CHNCHO*": 0.71, "CH3N(CH2)CHO*": 0.053}}], "atoms_still_piling_up_in_each_cycle": {"C": 0.022, "H": 0.021, "O": 0.011, "N": 0.0054}}, "simulated_window_up_to_400_°C": {"rev-vdW-DF2": "none", "r²SCAN+rVV10": "none", "optB88-vdW": "none", "RPBE": "none", "agreement": "No functional has one.", "rev-vdW-DF2, if every adsorbate crowds every other": "none", "solids_within_a_cycle": "At 100 °C rev-vdW-DF2 favours solid CuO after O2, by 0.24 eV an atom; and Cu3N (which is unstable to its elements at 300 °C, and so stands for an impure film) after NH3, by 0.09 eV an atom. The model keeps such atoms on top, for another dose to remove, so a real film may be less pure, or that solid."}}